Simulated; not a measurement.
{"formula": "HfCoBi", "space_group": "F-43m", "property": "phonon spectrum", "method": {"name": "harmonic phonons by finite displacements in r²SCAN", "program": "The DFT code for the forces and phonopy 4.13 for the interpolation, with our own scripts for the force constants and sums", "known_error": "In our tests of r²SCAN on insulators without moments, the highest optical frequency at Γ, without any longitudinal shift, was typically 1.3% from the measured one (91 crystals) and the entropy at 298 K 1.2% (62), with nine in ten within about 6 and 4%, but one soft polar mode was 30% too low."}, "notes": ["The force constants are from frozen waves at 8 distinct wavevectors, on a superlattice that is at least 17 Å across.", "The LO–TO splitting is from Born charges and ε∞ found by perturbation theory with r²SCAN.", "The optical frequencies at Γ are without the shift of the longitudinal modes.", "The sums over the modes are given whether or not the crystal survives to each temperature, and leave out anharmonicity and thermal expansion.", "An instability between the calculated wavevectors could be missed, as could a weak one to a uniform strain.", "The Debye temperature is that of a Debye spectrum with the same mean frequency, and can lie far from the usual one, which rests on the sound waves.", "The dispersion's lines are in the reciprocal axes of the conventional cell, and run from Γ up to the wave that doubles the primitive cell. A point with * is interpolated, which is least sure for the lowest branches, and can make a real mode imaginary. At ζ = 0 the longitudinal modes have their shift for that direction.", "The vibrations are calculated without spin–orbit coupling, which can shift them with such heavy atoms."], "caution": "The crystal's structure or ground state is in some doubt; see the notes after the results.", "values": {"has_imaginary_modes": false, "highest_frequency_cm-1": 264, "optical_frequencies_at_gamma_cm-1": [150, 150, 150, 219, 219, 219], "highest_longitudinal_frequency_at_gamma_cm-1": 264, "frequencies_at_zone_boundary_cm-1": {"X": [72, 75, 75, 154, 154, 174, 204, 204, 254], "L": [100, 100, 123, 123, 129, 145, 211, 211, 244]}, "dispersion_cm-1": {"(ζ, 0, 0)": {"ζ = 0": [0, 0, 0, 150, 150, 150, 219, 219, 264], "ζ = 1/4*": [28, 28, 61, 141, 151, 151, 217, 217, 264], "ζ = 1/2": [53, 53, 116, 117, 153, 153, 212, 212, 263], "ζ = 3/4*": [69, 69, 87, 155, 155, 157, 207, 207, 258], "ζ = 1": [72, 75, 75, 154, 154, 174, 204, 204, 254]}, "(ζ, ζ, 0)": {"ζ = 0": [0, 0, 0, 150, 150, 150, 219, 219, 264], "ζ = 1/4*": [41, 52, 77, 141, 143, 153, 216, 217, 260], "ζ = 1/2": [69, 101, 119, 121, 133, 159, 211, 216, 245], "ζ = 3/4*": [73, 89, 93, 140, 154, 170, 206, 212, 242], "ζ = 1": [72, 75, 75, 154, 154, 174, 204, 204, 254]}, "(ζ, ζ, ζ)": {"ζ = 0": [0, 0, 0, 150, 150, 150, 219, 219, 264], "ζ = 1/8*": [30, 30, 48, 148, 148, 149, 218, 218, 263], "ζ = 1/4": [59, 59, 90, 142, 142, 146, 216, 216, 258], "ζ = 3/8*": [85, 85, 120, 132, 132, 144, 213, 213, 249], "ζ = 1/2": [100, 100, 123, 123, 129, 145, 211, 211, 244]}}, "density_of_states": {"bin_width_cm-1": 20, "percent_of_modes": [0, 1, 2, 11, 11, 8, 11, 19, 4, 0, 22, 2, 8, 1]}, "mean_frequency_cm-1": 152, "mean_frequency_by_element_cm-1": {"Hf": 124, "Co": 213, "Bi": 118}, "debye_temperature_of_the_mean_frequency_K": 291, "widest_gap_cm-1": 30, "branch_groups": [{"branches": 6, "range_cm-1": [0, 174], "kinetic_energy_percent": {"Hf": 48, "Bi": 47}}, {"branches": 2, "range_cm-1": [204, 219], "kinetic_energy_percent": {"Co": 88}}, {"branches": 1, "range_cm-1": [237, 264], "kinetic_energy_percent": {"Co": 93}}], "zero_point_energy_meV_per_atom": 28.2, "vibrational_free_energy_meV_per_atom": {"50 K": 28, "100 K": 23, "200 K": 3, "298 K": -29, "600 K": -170, "1000 K": -416}, "vibrational_entropy_J_per_K_mol_atoms": {"50 K": 3.8, "100 K": 12.5, "200 K": 26.4, "298 K": 35.6, "600 K": 52.6, "1000 K": 65.2}, "isochoric_heat_capacity_J_per_K_mol_atoms": {"50 K": 8.1, "100 K": 16.9, "200 K": 22.4, "298 K": 23.7, "600 K": 24.6, "1000 K": 24.8}, "isochoric_specific_heat_at_298_K_J_per_g_K": 0.159, "mean_on_site_force_constant_N_per_m": {"Hf": 178, "Co": 163, "Bi": 194}, "rms_displacement_along_one_axis_at_298_K_Å": {"Hf": 0.065, "Co": 0.066, "Bi": 0.064}, "rms_displacement_along_one_axis_at_0_K_Å": {"Hf": 0.029, "Co": 0.038, "Bi": 0.028}}, "structure": {"cell": {"a": 6.151}, "sites": [["Hf", "4a", 0, 0, 0], ["Co", "4c", 0.25, 0.25, 0.25], ["Bi", "4b", 0.5, 0.5, 0.5]], "relaxed_in": "r²SCAN", "starting_structure": "a calculated one, made by putting other elements into a structure from the Materials Project or the Crystallography Open Database and relaxing it with the learned potential PET-OMat"}, "ground_state": {"method": "r²SCAN", "program": "dft", "energy_above_hull_meV_per_atom": 0, "magnetic_order": "none"}, "notes_on_the_results": {"notes": ["The zone's boundary is listed only where a wave doubles the cell. The softest mode there has 50% of its kinetic energy on Hf and 50% on Bi, and moves the atoms mostly along the wavevector.", "The remaining notes are on the crystal's structure and ground state.", "Spin–orbit coupling narrows the gap in r²SCAN little, if at all. In our tests on such compounds of Pb, Bi or Po, that gap was typically 20 to 30% narrower than HSE06's, which may itself be too wide."]}, "run_times": {"this_property": ["r²SCAN single point, 8 runs: from 8 s (3 atoms, 8×8×8 k-mesh) to 36 s (6 atoms, 256 k-points) on 4 vCPUs (AMD EPYC), summing to 3.7 min.", "r²SCAN single point, 16 runs (12 atoms, 128 k-points): 17 to 26 s each on 16 vCPUs (AMD EPYC), summing to 5.9 min.", "r²SCAN DFPT permittivity and Born charges with their ground state (3 atoms, 6×6×6 k-mesh, further k-points of its own for the field's response): 12 s on 4 vCPUs (AMD EPYC).", "phonopy, phonon spectrum and thermal properties from given force constants (3 atoms): 2 s on 4 vCPUs (AMD EPYC).", "phonopy, phonon density of states from given force constants (3 atoms): 2 s on 4 vCPUs (AMD EPYC).", "phonopy, phonon dispersion from given force constants (3 atoms): 2 s on 4 vCPUs (AMD EPYC).", "Together these used 1.8 vCPU-hours."]}}